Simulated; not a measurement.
{"formula": "RuAs4", "space_group": "P-1", "property": "relaxed structure and formation energy", "method": {"name": "r²SCAN", "program": "dft", "known_error": "On compounds other than oxides and halides in our tests, it missed measured formation enthalpies by 0.06 eV per atom and volumes by 1.6% on average. Its competing phases and elements may have used any of our builds. Put on one zero, their energies agreed within 0.13 meV per atom in nine of ten, but about one magnetic run in fifty ended in another state."}, "notes": ["A learned potential took the relaxation's first steps, and DFT finished it. No distortion of lower symmetry was looked for, except any that an order of spins or orbitals brings, so the crystal may be unstable against one.", "The hull is built from a list of measured and predicted phases of these elements, in the same method. Most of those were relaxed by a learned potential and then loosely by DFT, which in a few left the potential's cell as it was.", "In our tests the cohesive energies of 22 transition metals missed by 0.4 eV per atom on average, and a compound carries its elements' errors in proportion.", "A label such as Ru1 counts that element's sites, in the structure's order.", "The formation energy is relative to hcp Ru and black As (not its usual form)."], "caution": "Some of these results are doubtful; see the notes after them.", "values": {"formation_energy_eV_per_atom": -0.241, "energy_above_hull_meV_per_atom": 30, "cohesive_energy_eV_per_atom": 3.8, "band_gap_eV": 0.63, "gap_is_direct": false, "least_direct_gap_eV": 0.87, "density_g_per_cm3": 6.99, "volume_Å3_per_atom": 19.05, "magnetic_order": "none", "dimensions_of_bonding": 3, "is_polar": false, "nearest_neighbours_Å": {"As–As": 2.4, "Ru–As": 2.43}, "neighbours": {"Ru1 and Ru2": "6 As at 2.43 to 2.55 Å [RuAs₆ octahedron, angles 77 to 100°]", "As1, As2 and As3": "2 As at 2.40 to 2.47 Å and 2 Ru at 2.43 to 2.55 Å", "As4, As5 and As6": "3 As at 2.40 to 2.54 Å and 1 Ru at 2.46 to 2.49 Å"}, "shortest_distances_of_other_pairs_Å": {"Ru–Ru": 3.84}, "lowest_mixture_of_other_formulas": [{"formula": "RuAs2", "space_group": "Pnnm", "share_of_atoms": 0.6, "formation_energy_eV_per_atom": -0.451, "structure_is_from": "the Materials Project"}, {"formula": "As", "share_of_atoms": 0.4}], "energy_above_that_mixture_meV_per_atom": 30}, "structure": {"cell": {"a": 5.067, "b": 7.607, "c": 8.086, "alpha": 110.53, "beta": 90.6, "gamma": 100.81}, "sites": [["Ru", "1a", 0, 0, 0], ["Ru", "2i", 0.0603, 0.6221, 0.3287], ["As", "2i", 0.1585, 0.1626, 0.7861], ["As", "2i", 0.1892, 0.7034, 0.8757], ["As", "2i", 0.2623, 0.4266, 0.4538], ["As", "2i", 0.3295, 0.9079, 0.5578], ["As", "2i", 0.3859, 0.1628, 0.2242], ["As", "2i", 0.3962, 0.6304, 0.1074]], "relaxed_in": "r²SCAN", "before_relaxation": {"source": "a guess, made by putting other elements into another crystal's structure, and relaxing or resizing it with learned potentials", "space_group": "P-1", "cell": {"a": 5.079, "b": 7.596, "c": 8.093, "alpha": 110.47, "beta": 90.68, "gamma": 100.83}, "sites": [["Ru", "1a", 0, 0, 0], ["Ru", "2i", 0.0606, 0.6221, 0.328], ["As", "2i", 0.1589, 0.164, 0.7879], ["As", "2i", 0.1857, 0.7016, 0.8735], ["As", "2i", 0.2616, 0.4273, 0.455], ["As", "2i", 0.3261, 0.9067, 0.5542], ["As", "2i", 0.3834, 0.1616, 0.222], ["As", "2i", 0.3919, 0.6309, 0.1101]]}}, "notes_on_the_results": {"notes": ["With a gap as narrow as this crystal's, r²SCAN can put the wrong valley lowest, as it does in Ge.", "Through its 6 As, Ru1 shares corners with 4 Ru (Ru–As–Ru 127 to 130°). Through its 6 As, Ru2 shares an edge with 1 Ru, and corners with 2 Ru (Ru–As–Ru 127 to 130°).", "Another structure of this formula, one built by analogy with a form of RuP₄, in space group P2_1/c, lies 31 meV per atom above the crystal.", "The relaxed crystal is itself among the listed phases, one built by analogy with a form of RuP₄.", "No moments survive from a start with parallel spins.", "The band gap is indirect, from a point near k = (−0.26, 0.34, 0.25) to a point near k = (−0.19, 0.06, 0.4). At their nearest, the two edges' k-points lie 0.23 Å⁻¹ apart. The least direct gap lies at a point near k = (−0.23, 0.21, 0.29). Here k is in the reciprocal axes of the conventional cell.", "At its size, the gap in r²SCAN is typically 20 to 40% too narrow, by our tests, and can be under half the real one."]}, "run_times": {"relaxation_and_ground_state": ["The learned potential PET-MAD, first guess at the structure, which DFT may not use (15 atoms): 10 s on 4 vCPUs (AMD EPYC).", "r²SCAN single point, 3 runs (15 atoms): from 12 s (36 k-points, spin-polarised) to 21 s (160 k-points) on 16 vCPUs (Intel Xeon), summing to 51 s.", "r²SCAN relaxation (15 atoms, 72 k-points, 7 steps): 30 s on 16 vCPUs (Intel Xeon).", "r²SCAN single point with band energies, 3 runs (15 atoms, 96 k-points): from 26 s (bands at 60 k-points) to 41 s (bands at 252 k-points) on 16 vCPUs (Intel Xeon), summing to 95 s.", "Together these used 48 vCPU-minutes."]}}